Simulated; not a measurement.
{"material": "amorphous Zr₀.₉Al₀.₁O₁.₉₅ on monolayer WSe₂", "family": "amorphous insulators on monolayer channels", "design": {"channel": "WSe2", "host": "Zr", "guest": "Al", "share": 0.1, "nitrogen": 0}, "what": "band alignment of amorphous Zr₀.₉Al₀.₁O₁.₉₅ and monolayer WSe₂, as the mean of 16 stacks", "method": "A stack is periodic, with one perfect trigonal prismatic sheet of 12 formula units between the two faces of a film of the insulator. The film was melted and quenched alone by the learned potential PET-MAD, with every mass set to 25 u, and four hydrogens on each face, which extra anions balance (two H₂O in an oxide). Restraints kept it within 21 Å, the anions apart, and each hydrogen on an anion near its face. That potential, with D3's dispersion, laid the sheet on the film and set the stack's height. Then r²SCAN+rVV10 relaxed its atoms for up to about eight steps at Γ, and r²SCAN at one other k-point lined up the sheet and the film's middle by the potentials at their atoms. The insulator's edges are medians over 6 cells of the glass alone, which PET-MAD quenched and r²SCAN relaxed. They are from PBE0 with 1/ε∞ of exact exchange, in one snapshot of PET-MAD's zero-point and 300 K vibrations. The sheet is cut from the 2H crystal, as r²SCAN+rVV10 relaxes that. Its edges are the free sheet's in HSE06, each moved as spin–orbit coupling moves r²SCAN's. The code is our DFT code, but for the crystal, the spin–orbit shifts and the glass's ε∞, which are VASP's. The optical permittivity is from r²SCAN in VASP.", "check_against_measurements": {"summary": "This method failed its check, against 20 barriers for holes by photoemission on MoS₂ and WS₂ of one or more layers. A change of insulator was 1.31 eV off (root mean square), where 0.5 was allowed and predicting no change gives 1.28. The values were 1.0 eV off, and the worst, one each of TiO₂ and ZnO, 2.5 eV. Three changes of channel on silica were 0.95 eV off, against 0.57. Six conduction edges by internal photoemission were from 0.4 eV too low to 1.4 eV too high. These figures are from before hydrogen was tethered to the anions in the melt. The channel's gap, which the barrier for electrons subtracts, is unchecked, as are the density, the permittivity and the bonds.", "properties": {}}, "caveats": ["The barriers rest on the dipoles of the film's faces, which the potential and the assumed amount of hydrogen set, and the standard errors leave that out. The potential feels no long-range field, and nothing keeps a film unpolarised. So a stack's barriers are for the film's middle, between faces whose own can differ by 2 eV. An insulator that is grown on a sheet may meet it quite differently, and its screening of the sheet's gap isn't included.", "A stack has a gap if r²SCAN gives it over 0.3 eV at its one k-point. The others are averaged in, and the mean is unsound if they are the majority.", "By our own rule, a cell is partly crystallised if its cations' strongest Bragg peak is over half a perfect crystal's. Glassy ones have 0.15 to 0.4 of it, and some lie between.", "The hybrid's gaps of these glasses can miss those of real films by about 2 eV either way. Silica's is 9.9 eV against a measured 8.9 (Afanas'ev and Stesmans, 2000).", "The quick quench leaves defects in some films, such as molecules of water, or silicon with under four anions."], "percent_of_stacks_with_a_gap": 100.0, "channel_gap_ev": 1.763, "values": {"electron_barrier_ev": 1.138, "hole_barrier_ev": 2.744, "insulator_gap_ev": 5.645, "density_g_cm3": 5.057, "optical_permittivity": 4.309}, "standard_errors_of_sampling": {"electron_barrier_ev": 0.07, "hole_barrier_ev": 0.066, "insulator_gap_ev": 0.057, "density_g_cm3": 0.036, "optical_permittivity": 0.02}, "standard_deviation_between_stacks_ev": 0.228, "with_the_glass_edges_from": {"r2scan": {"electron_barrier_ev": 0.582, "hole_barrier_ev": 1.896}, "hse06": {"electron_barrier_ev": 0.95, "hole_barrier_ev": 2.623}, "dielectric_dependent_pbe0_at_rest": {"electron_barrier_ev": 1.263, "hole_barrier_ev": 2.915}}, "partly_crystallised_but_counted_with_the_rest": {"stacks": "0 of 16", "cells_of_the_glass": "0 of 6"}, "estimate_for_four_sheets": {"how": "No such stack was calculated. Four free sheets' edges are placed by the potentials at their outermost sheet's atoms, in the monolayer's line-up. They are from a 6×6 k-mesh, which can widen the gap by about 0.1 eV.", "electron_barrier_ev": 1.254, "hole_barrier_ev": 2.801, "channel_gap_ev": 1.59}, "definitions": "The barrier for holes is the channel's valence edge less the insulator's, and that for electrons is the insulator's conduction edge less the channel's. By our own rule, the glass's valence edge passes over one filled level for every 20 anions, which in oxides usually puts it 0.2 to 0.7 eV under the highest, and with nitrogen can put it further. Its conduction edge passes over up to as many empty levels that are spread over fewer than ten atoms.", "run_times": ["r²SCAN and HSE06 on the channel in our DFT code, 2 runs (3 to 12 atoms): 24 to 45 s each on 16 vCPUs (AMD EPYC, Intel Xeon).", "melt, quench and vibrations of the glass with PET-MAD, 6 runs (103 atoms): 2,084 to 2,220 s each on 4 vCPUs (AMD EPYC).", "r²SCAN relaxation of the glass in our DFT code, 6 runs (103 atoms): 127 to 911 s each on 16 vCPUs (AMD EPYC, Intel Xeon).", "levels of the glass in our DFT code, once with HSE06 and twice with dielectric-dependent PBE0, 6 runs (103 atoms): 203 to 425 s each on 16 vCPUs (AMD EPYC, Intel Xeon).", "melt and quench of the film with PET-MAD, 16 runs (130 atoms): 946 to 2,653 s each on 4 vCPUs (AMD EPYC, Intel Xeon).", "relaxation of the sheet on the film with PET-MAD and D3, 16 runs (166 atoms): 270 to 628 s each on 4 vCPUs (AMD EPYC, Intel Xeon).", "r²SCAN+rVV10 relaxation of the stack in our DFT code, 16 runs (166 atoms): 73 to 210 s each on 16 vCPUs (AMD EPYC, Intel Xeon)."]}